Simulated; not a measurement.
{"formula": "C22H34Al2N2", "space_group": "P-1", "property": "band gap", "method": {"name": "HSE06, without phonons or spin–orbit coupling, but for the values that name the coupling", "program": "dft", "known_error": ""}, "notes": ["HSE06's band edges were sought on its k-mesh, at points where the ground state's bands lie at or near their edges, and where its own levels pointed to a narrower gap. So a place that symmetry doesn't fix is usually taken from those bands, and is only rough.", "Coordinates of k are in the reciprocal axes of the conventional cell."], "structure": {"cell": {"a": 6.549, "b": 7.724, "c": 11.044, "alpha": 100.67, "beta": 92.29, "gamma": 89.64}, "sites": [["N", "2i", 0.1636, 0.0771, 0.1413], ["H", "2i", -0.0038, 0.4854, 0.1634], ["H", "2i", 0.0602, 0.8293, 0.0445], ["H", "2i", 0.0853, 0.8821, 0.2335], ["H", "2i", 0.2171, 0.5973, 0.2336], ["H", "2i", 0.1284, 0.3721, 0.329], ["H", "2i", 0.2139, 0.5201, 0.5429], ["H", "2i", 0.2162, 0.9486, 0.9613], ["H", "2i", 0.1662, 0.5764, 0.0735], ["H", "2i", 0.2323, 0.8693, 0.4332], ["H", "2i", 0.2471, 0.2217, 0.875], ["H", "2i", 0.3167, 0.3438, 0.7009], ["H", "2i", 0.3223, 1.0183, 0.6466], ["H", "2i", 0.2967, 0.6462, 0.8106], ["H", "2i", 0.366, 0.8542, 0.7833], ["H", "2i", 0.4782, 0.117, 0.9061], ["H", "2i", 0.4404, 0.6633, 0.6816], ["H", "2i", 0.4706, 0.3458, 0.9144], ["Al", "2i", 0.3291, 0.29, 0.1142], ["C", "2i", 0.0948, 0.9604, 0.0269], ["C", "2i", 0.1402, 0.0174, 0.2414], ["C", "2i", 0.1586, 0.5069, 0.1511], ["C", "2i", 0.1752, 0.2953, 0.3979], ["C", "2i", 0.1839, 0.1113, 0.3658], ["C", "2i", 0.2218, 0.3779, 0.518], ["C", "2i", 0.2316, 1.0121, 0.4572], ["C", "2i", 0.2778, 0.2787, 0.6073], ["C", "2i", 0.2811, 0.0957, 0.5769], ["C", "2i", 0.385, 0.2342, 0.9356], ["C", "2i", 0.4209, 0.719, 0.7788]], "relaxed_in": "r²SCAN+rVV10", "starting_structure": "a measured one from the Crystallography Open Database"}, "values": {"band_gap_eV": 3.6, "gap_type": "indirect", "valence_top_at": "near k = (−0.29, 0.31, 0.37)", "conduction_bottom_at": "zone-boundary point k = (0, 0, 0.5)", "least_direct_gap_eV": 3.64, "least_direct_gap_at": "near k = (0.2, −0.19, 0.4)", "band_gap_with_spin_orbit_eV": 3.6}, "ground_state": {"method": "r²SCAN+rVV10", "program": "dft", "energy_above_hull_meV_per_atom": 208, "band_gap_eV": 2.65, "magnetic_order": "none"}, "notes_on_the_results": {"notes": ["Spin–orbit coupling doesn't change the gap in r²SCAN on this structure, and so is taken not to change HSE06's.", "The remaining notes are on the crystal's structure and ground state.", "Its volume ends 6% smaller than in the measured structure from which it began. The calculation leaves out thermal and zero-point expansion."]}, "run_times": {"this_property": ["HSE06 single point with band energies (60 atoms, 18 k-points, bands at 9 k-points): 21 s on 32 vCPUs (AMD EPYC).", "r²SCAN single point, 2 runs (60 atoms): 5 s (18 k-points) and 10 s (72 k-points) on 16 vCPUs (AMD EPYC).", "r²SCAN single point with band energies, 3 runs (60 atoms, 18 k-points): from 10 s (bands at 15 k-points) to 16 s (bands at 80 k-points) on 16 vCPUs, summing to 39 s.", "r²SCAN+SOC single point with band energies (60 atoms, 18 k-points, with a search for the band edges over many further k-points): 18 s on 16 vCPUs (AMD EPYC).", "Together these used 30 vCPU-minutes.", "Of these, the runs added for a study of the band edges with spin–orbit coupling (methods run: r²SCAN, r²SCAN+SOC) used 19 vCPU-minutes.", "A calculation may also rest on runs that weren't added for it."]}}